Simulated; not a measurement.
{"formula": "C10H9N", "space_group": "P2_1/c", "property": "electric field gradients and quadrupole couplings", "method": {"name": "r²SCAN+rVV10", "program": "dft", "known_error": "In our tests on 74 crystals, 83 quadrupole couplings of various elements lay typically 10% from the measured ones, and within 25% four times in five, though small ones can be far off."}, "notes": ["The gradients are for atoms at rest. Vzz is the tensor's principal value of largest size. A coupling is the size of eQVzz/h, for the isotope's tabulated quadrupole moment Q (Stone, IAEA, INDC(NDS)-0833, 2021). A site's number counts its element's sites in the structure's order.", "Our tests had no ²H, and no ¹⁴N in a molecule. Where water or a CH₃, NH₃ or NH₄ group turns, a measured coupling is an average, and can be far smaller.", "The remaining notes are on the crystal's structure and ground state.", "In a crystal of molecules, the gap in r²SCAN+rVV10 was typically 35 to 45% narrower than by G₀W₀ in our tests."], "caution": "Some of these results are doubtful; see the notes after them.", "values": {"sites": {"C1": {"Vzz_1e21_V_per_m2": 2.44, "asymmetry": 0.24}, "C2": {"Vzz_1e21_V_per_m2": 2.74, "asymmetry": 0.73}, "C3": {"Vzz_1e21_V_per_m2": 0.61, "asymmetry": 0.81}, "C4": {"Vzz_1e21_V_per_m2": 2.8, "asymmetry": 0.28}, "C5": {"Vzz_1e21_V_per_m2": 3.29, "asymmetry": 0.06}, "C6": {"Vzz_1e21_V_per_m2": 3.54, "asymmetry": 0.12}, "C7": {"Vzz_1e21_V_per_m2": 2.71, "asymmetry": 0.04}, "C8": {"Vzz_1e21_V_per_m2": 3.3, "asymmetry": 0.33}, "C9": {"Vzz_1e21_V_per_m2": 3.13, "asymmetry": 0.24}, "C10": {"Vzz_1e21_V_per_m2": 2.97, "asymmetry": 0.16}, "H1": {"Vzz_1e21_V_per_m2": 2.8, "asymmetry": 0.06, "isotope": "2H", "quadrupole_coupling_size_MHz": 0.193, "highest_NQR_line_MHz": 0.148}, "H2": {"Vzz_1e21_V_per_m2": 2.78, "asymmetry": 0.04, "isotope": "2H", "quadrupole_coupling_size_MHz": 0.192, "highest_NQR_line_MHz": 0.146}, "H3": {"Vzz_1e21_V_per_m2": 2.86, "asymmetry": 0.07, "isotope": "2H", "quadrupole_coupling_size_MHz": 0.197, "highest_NQR_line_MHz": 0.151}, "H4": {"Vzz_1e21_V_per_m2": 2.74, "asymmetry": 0.03, "isotope": "2H", "quadrupole_coupling_size_MHz": 0.189, "highest_NQR_line_MHz": 0.143}, "H5": {"Vzz_1e21_V_per_m2": 2.79, "asymmetry": 0.04, "isotope": "2H", "quadrupole_coupling_size_MHz": 0.193, "highest_NQR_line_MHz": 0.146}, "H6": {"Vzz_1e21_V_per_m2": 2.82, "asymmetry": 0.06, "isotope": "2H", "quadrupole_coupling_size_MHz": 0.195, "highest_NQR_line_MHz": 0.149}, "H7": {"Vzz_1e21_V_per_m2": 2.69, "asymmetry": 0.06, "isotope": "2H", "quadrupole_coupling_size_MHz": 0.186, "highest_NQR_line_MHz": 0.142}, "H8": {"Vzz_1e21_V_per_m2": 2.91, "asymmetry": 0.06, "isotope": "2H", "quadrupole_coupling_size_MHz": 0.201, "highest_NQR_line_MHz": 0.154}, "H9": {"Vzz_1e21_V_per_m2": 2.74, "asymmetry": 0.06, "isotope": "2H", "quadrupole_coupling_size_MHz": 0.189, "highest_NQR_line_MHz": 0.145}, "N": {"Vzz_1e21_V_per_m2": -9.59, "asymmetry": 0.27, "Vzz_axis": "at 57° to its shortest bond (to C)", "isotope": "14N", "quadrupole_coupling_size_MHz": 4.74, "highest_NQR_line_MHz": 3.88}}}, "structure": {"cell": {"a": 6.058, "b": 7.211, "c": 16.404, "beta": 93.6}, "sites": [["C", "4e", 0.0157, 0.2367, 0.2293], ["C", "4e", 0.0516, 0.1937, 0.1494], ["C", "4e", 0.1126, 0.7615, 0.9195], ["C", "4e", 0.16, 0.2535, 0.8749], ["C", "4e", 0.1807, 0.2005, 0.2919], ["C", "4e", 0.3326, 0.2139, 0.4317], ["C", "4e", 0.3805, 0.1173, 0.2688], ["C", "4e", 0.3974, 0.0761, 0.1851], ["C", "4e", 0.4475, 0.5801, 0.1714], ["C", "4e", 0.471, 0.6289, 0.0915], ["H", "4e", 0.0083, 0.1888, 0.8925], ["H", "4e", 0.0422, 0.6573, 0.959], ["H", "4e", 0.138, 0.6983, 0.7558], ["H", "4e", 0.1501, 0.6165, 0.4575], ["H", "4e", 0.2658, 0.7061, 0.8979], ["H", "4e", 0.2971, 0.5143, 0.1896], ["H", "4e", 0.319, 0.2443, 0.9948], ["H", "4e", 0.3385, 0.6021, 0.0457], ["H", "4e", 0.4523, 0.5107, 0.3341], ["N", "4e", 0.2425, 0.1118, 0.1277]], "relaxed_in": "r²SCAN+rVV10", "starting_structure": "a measured one from the Crystallography Open Database"}, "ground_state": {"method": "r²SCAN+rVV10", "program": "dft", "energy_above_hull_meV_per_atom": 147, "magnetic_order": "none"}, "notes_on_the_results": {"notes": ["By Löwdin's projections, N's p orbital along the axis of Vzz holds 1.62 electrons, and the two across it 1.15 each on average. These counts move charge from anions to cations, so they compare only between sites with like neighbours, and to about 0.03 electron. In our tests such counts followed large changes of a gradient, but not always those of about 10%.", "Where the asymmetry is near 1, Vzz's sign and axis say little.", "The remaining notes are on the crystal's structure and ground state.", "Its volume ends 6% smaller than in the measured structure from which it began. The calculation leaves out thermal and zero-point expansion."]}, "run_times": {"this_property": ["r²SCAN+rVV10 single point with electric field gradients (80 atoms, 60 k-points): 16 s on 16 vCPUs (AMD EPYC).", "r²SCAN+rVV10 single point (80 atoms, 60 k-points): 41 s on 16 vCPUs (Intel Xeon).", "Together these used 15 vCPU-minutes."]}}